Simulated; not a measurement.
{"what": "The passage of one V atom through monolayer h-BN with a 21.8° tilt boundary of pentagons and heptagons, with N–N bonds.", "series": ["Metals through monolayer h-BN with a 21.8° tilt boundary of pentagons and heptagons, with N–N bonds (the metal changes)", "V through openings in monolayer h-BN (the opening changes)"], "method": "Plane-wave PAW DFT in our DFT code, with a smooth cutoff about 510 eV, Gaussian smearing of 0.01 eV, a dipole correction and a search for lower electronic states at each minimum and top. Structures, and every value that names no other method, are from r²SCAN+rVV10 on Γ alone, at its own lattice constant. The values of HSE06+rVV10, rev-vdW-DF2, RPBE are single points at those structures, and not their own minima or saddles. HSE06's rVV10 has our DFT code's own fitted damping. RPBE has no dispersion. The periodic cell is neutral, with one guest, and the sheet free-standing, with no substrate, metal film or field. Energies are static, with no zero-point or thermal terms, and with collinear spin and no spin–orbit coupling.", "search": "The learned potential PET-MAD-S 1.6 proposed the structures: it dropped the atom on up to ten spots of each face (or of one, where they're alike) and put it at 16 random places in the sheet, all within 2.3 Å of the defect's middle, and relaxed 10 ways through, of which 2 had their minima relaxed in DFT. The minima and tops given here were then relaxed in r²SCAN+rVV10, with every atom free and the cell fixed, the tops by a climbing elastic band. The atom was also dropped into the widest channel in r²SCAN+rVV10 itself. The path is the lowest over all those hops, which may be joined through copies by symmetry. Hops that looked far lower than the highest weren't climbed. No path was tried on which the atom stays behind in place of one of the sheet's, so a lower route may exist.", "lab_check": "The barriers are unchecked, as we found no measured one for a metal's passage through a known opening. Against related measurements, mostly on supported sheets or bulk crystals, r²SCAN+rVV10 missed two of our marks. Taking a top under the free atom's energy plus 0.3 eV as passable, it gave 4 of 5 reported outcomes (3 of them inferred with DFT's help), but not the only one that was blocked, Au at bilayer silica. For K on graphene it gave a binding 46% (0.46 eV) stronger, and a height just over 7% lower, than those on graphite, against marks of 25% and 7%. It met our marks on 6 bond lengths in graphene's holes (1.2% off on average; 4 are EXAFS fits of N-doped carbon powders) and on adatoms' sites and magnetism (5 of 6 right, but not Co's site).", "known_errors": "The search can miss a lower path or minimum. A second one, with other random starts and twice the effort, moved 5 of 58 random cases' barriers by over 0.1 eV: one down by 0.4 eV (53%), and four up by 8 to 14%. Another learned potential led DFT to a barrier over 0.1 eV lower in 2 of 27 (by 4 to 5%), and to such a deeper minimum in 1 of 28 (by 7% of its binding). Cells about twice as large moved 10 barriers by 0.05 eV on average (1.5% of their mean, but 45% of the smallest), and their binding energies by up to 7%, though the cases that depend most on the k-mesh weren't among them. In 4 cases VASP, on the same structures, differed by up to 0.02 eV in the barrier (at most 8%) and up to 0.13 eV in the binding energy (29% of that one).", "definitions": "A minimum counts if the guest has pulled none of the sheet's atoms from its place and lies within 3.1 Å of the defect's axis, or else only where no other was found. A landing is the lowest such one that an atom dropped from that side relaxed into, which can lie within the sheet, or at which the proposed paths stopped at over 0.5 Å from the middle on that side, if the way from there has the same top. A barrier is the path's top over that landing, so it leaves out the energy to get away again afterwards. The binding energy is the free atom's and the empty sheet's, less that of the deepest minimum that counts, which needn't lie on the path. A height is over the sheet's middle plane, as that lies about the atom. The solid metal is bcc V.", "empty_sheet": {"cell": "B48N48", "unstrained_lattice_constant_A": 2.499, "faces_are_alike": false, "widest_straight_channel_radius_to_the_nuclei_A": 1.58, "buckling_A": 2.12, "cell_moment_muB": {"r²SCAN+rVV10": 0.0, "HSE06+rVV10": 0.0, "rev-vdW-DF2": 0.0, "RPBE": 0.0}, "highest_filled_and_lowest_empty_level_from_the_upper_vacuum_eV": {"r²SCAN+rVV10": [-5.38, -2.06], "HSE06+rVV10": [-5.95, -1.81]}, "about": "The cell holds two opposed boundaries, 9.7 Å apart, and its sides were relaxed before the guest came. The second has the other element's like bonds, and the levels can be its."}, "free_atom_moment_muB": {"r²SCAN+rVV10": 5.0, "HSE06+rVV10": 5.0, "rev-vdW-DF2": 5.0, "RPBE": 5.0}, "outcome": "A trap lies on the path, out of which the atom has to climb about 2.4 eV in r²SCAN+rVV10, more than the barrier from above. On the way from below the atom meets a trap, out of which it has to climb about 2.8 eV in r²SCAN+rVV10, more than the barrier from that side.", "energies": {"barrier_from_above_eV": {"r²SCAN+rVV10": 0.76, "HSE06+rVV10": 0.99, "rev-vdW-DF2": 0.77, "RPBE": 0.85}, "binding_energy_eV": {"r²SCAN+rVV10": 2.79, "HSE06+rVV10": 2.34, "rev-vdW-DF2": 3.01, "RPBE": 2.75}, "top_over_the_free_atom_eV": {"r²SCAN+rVV10": 0.01, "HSE06+rVV10": 0.38, "rev-vdW-DF2": -0.11, "RPBE": 0.48}, "top_over_the_deepest_minimum_eV": {"r²SCAN+rVV10": 2.81, "HSE06+rVV10": 2.72, "rev-vdW-DF2": 2.91, "RPBE": 3.23}, "deepest_minimum_over_the_solid_metal_eV": {"r²SCAN+rVV10": 2.12}, "top_over_the_solid_metal_eV": {"r²SCAN+rVV10": 4.92}, "deepest_minimum_over_an_adatom_on_the_perfect_sheet_eV": {"r²SCAN+rVV10": -2.13, "HSE06+rVV10": -1.79, "rev-vdW-DF2": -2.24, "RPBE": -2.47}, "top_over_an_adatom_on_the_perfect_sheet_eV": {"r²SCAN+rVV10": 0.68, "HSE06+rVV10": 0.93, "rev-vdW-DF2": 0.66, "RPBE": 0.76}}, "landing_from_above": {"height_A": 2.28, "nearest_neighbours_A": {"N": [2.24], "B": [2.61]}, "guest_hirshfeld_moment_muB": 4.4, "guest_bader_charge_e": 0.24, "largest_move_of_a_sheet_atom_A": 0.03, "cell_moment_muB": {"r²SCAN+rVV10": 5.0, "HSE06+rVV10": 5.0, "rev-vdW-DF2": 5.0, "RPBE": 5.0}, "highest_filled_and_lowest_empty_level_from_the_upper_vacuum_eV": {"r²SCAN+rVV10": [-3.17, -2.13], "HSE06+rVV10": [-3.96, -1.91]}}, "landing_from_below": {"height_A": -2.4, "nearest_neighbours_A": {"N": [2.22], "B": [2.44]}, "guest_hirshfeld_moment_muB": 4.42, "guest_bader_charge_e": 0.27, "largest_move_of_a_sheet_atom_A": 0.12, "cell_moment_muB": {"r²SCAN+rVV10": 5.0, "HSE06+rVV10": 5.0, "rev-vdW-DF2": 5.0, "RPBE": 5.0}, "highest_filled_and_lowest_empty_level_from_the_upper_vacuum_eV": {"r²SCAN+rVV10": [-3.21, -2.06], "HSE06+rVV10": [-3.81, -1.82]}}, "deepest_minimum": {"height_A": -1.95, "nearest_neighbours_A": {"N": [1.86, 1.86]}, "guest_hirshfeld_moment_muB": 2.91, "guest_bader_charge_e": 1.06, "sheet_bonds_opened": ["N–N from 1.43 to 2.51 Å"], "largest_move_of_a_sheet_atom_A": 1.14, "cell_moment_muB": {"r²SCAN+rVV10": 3.0, "HSE06+rVV10": 3.0, "rev-vdW-DF2": 3.0, "RPBE": 3.0}, "highest_filled_and_lowest_empty_level_from_the_upper_vacuum_eV": {"r²SCAN+rVV10": [-4.39, -3.24], "HSE06+rVV10": [-5.04, -2.52]}}, "top_of_the_path": {"height_A": 2.19, "nearest_neighbours_A": {"N": [2.12, 2.12]}, "guest_hirshfeld_moment_muB": 4.22, "guest_bader_charge_e": 0.35, "largest_move_of_a_sheet_atom_A": 1.04, "cell_moment_muB": {"r²SCAN+rVV10": 5.0, "HSE06+rVV10": 5.0, "rev-vdW-DF2": 5.0, "RPBE": 5.0}, "highest_filled_and_lowest_empty_level_from_the_upper_vacuum_eV": {"r²SCAN+rVV10": [-2.97, -2.23], "HSE06+rVV10": [-3.29, -2.01]}, "energy_of_bending_the_sheet_alone_eV": 0.91}, "path": {"about": "From above to below, in r²SCAN+rVV10. Energies count from the landing from above, and the images' include the smearing's entropy.", "steps": [{"minimum_eV": 0.0, "height_A": 2.28, "nearest_neighbours_A": {"N": [2.24], "B": [2.61]}}, {"hop": "climbed", "top_eV": 0.32, "images_height_A": [2.28, 2.28, 2.26, 2.25, 2.22, 2.25, 2.26, 2.24, 2.17], "images_eV": [0.0, 0.02, 0.1, 0.32, 0.22, 0.13, 0.08, 0.09, 0.13], "images_cell_moment_muB": [5.0, 5.0, 5.0, 5.0, 5.0, 5.0, 5.0, 5.0, 5.0], "its_dips_relaxed": [{"minimum_eV": 0.07, "height_A": 2.25, "nearest_neighbours_A": {"N": [2.26], "B": [2.51]}}]}, {"minimum_eV": 0.13, "height_A": 2.17, "nearest_neighbours_A": {"N": [2.32, 2.32]}}, {"hop": "climbed", "top_eV": 0.76, "images_height_A": [2.17, 2.19, 1.64, 1.39, 1.29, 1.37, 1.28, -0.03, -1.65], "images_eV": [0.13, 0.76, -1.02, -1.11, -0.57, -0.92, -0.84, -0.61, -1.94], "images_cell_moment_muB": [5.0, 5.0, 3.0, 3.0, 3.0, 3.0, 3.0, 1.0, 3.0], "its_dips_relaxed": [{"minimum_eV": -1.11, "height_A": 1.4, "nearest_neighbours_A": {"N": [1.88, 2.04, 2.23], "B": [2.2]}}, {"minimum_eV": -1.11, "height_A": 1.4, "nearest_neighbours_A": {"N": [1.88, 2.05, 2.22], "B": [2.19]}}]}, {"minimum_eV": -1.94, "height_A": -1.65, "nearest_neighbours_A": {"N": [1.9, 1.9], "B": [2.5, 2.53]}}, {"hop": "climbed", "top_eV": 0.33, "images_height_A": [-1.65, -1.95, -1.91, -2.2, -2.34, -2.13, -2.21, -2.28, -2.4], "images_eV": [-1.94, -2.05, -1.87, 0.33, 0.05, 0.03, -0.01, 0.04, -0.01], "images_cell_moment_muB": [3.0, 3.0, 3.0, 5.0, 5.0, 5.0, 5.0, 5.0, 5.0], "its_dips_relaxed": [{"minimum_eV": -2.05, "height_A": -1.95, "nearest_neighbours_A": {"N": [1.86, 1.86]}}]}, {"minimum_eV": -0.01, "height_A": -2.4, "nearest_neighbours_A": {"N": [2.22], "B": [2.44]}}], "crosses_this_far_from_the_axis_A": 0.3}, "structures": {"about": "Cartesian positions in Å, from r²SCAN+rVV10, of the guest and of 24 of the sheet's atoms about its way.", "cell": [[13.253, 0.0, 0.0], [0.0, 19.338, 0.0], [0.0, 0.0, 14.0]], "empty": ["N -3.33 2.40 -0.68", "B -2.83 1.11 -0.91", "N -1.46 0.71 -0.86", "N 0.97 1.36 -0.62", "B -0.44 1.68 -0.63", "B -0.01 4.13 -0.19", "N -0.94 3.06 -0.43", "B -2.35 3.40 -0.40", "N 1.41 3.86 -0.24", "B 1.88 2.52 -0.53", "B 3.79 -1.11 -0.91", "B -2.35 -3.40 -0.40", "N -0.94 -3.06 -0.43", "N 2.93 0.00 -1.04", "B -0.01 -4.13 -0.19", "N -1.46 -0.71 -0.86", "B -0.44 -1.68 -0.63", "N 0.97 -1.36 -0.62", "B 1.54 0.00 -0.78", "N 1.41 -3.86 -0.24", "B 1.88 -2.52 -0.53", "N -3.33 -2.40 -0.68", "B -2.83 -1.11 -0.91", "N -3.70 0.00 -1.04"], "landing_from_above": ["V 1.10 -0.99 1.60", "N -3.33 2.40 -0.69", "B -2.84 1.11 -0.93", "N -1.46 0.72 -0.89", "N 0.96 1.37 -0.65", "B -0.45 1.69 -0.65", "B -0.01 4.13 -0.20", "N -0.94 3.06 -0.45", "B -2.35 3.41 -0.41", "N 1.41 3.86 -0.26", "B 1.88 2.53 -0.54", "B 3.80 -1.11 -0.93", "B -2.35 -3.40 -0.39", "N -0.94 -3.06 -0.43", "N 2.93 0.00 -1.07", "B -0.01 -4.14 -0.18", "N -1.46 -0.71 -0.89", "B -0.46 -1.68 -0.62", "N 0.97 -1.36 -0.60", "B 1.55 0.02 -0.76", "N 1.41 -3.86 -0.25", "B 1.89 -2.53 -0.52", "N -3.33 -2.39 -0.67", "B -2.84 -1.11 -0.92", "N -3.70 0.00 -1.05"], "landing_from_below": ["V 2.17 -0.01 -3.23", "N -3.33 2.40 -0.67", "B -2.83 1.11 -0.91", "N -1.46 0.72 -0.87", "N 0.97 1.37 -0.63", "B -0.44 1.69 -0.64", "B -0.01 4.13 -0.18", "N -0.94 3.06 -0.43", "B -2.35 3.41 -0.39", "N 1.41 3.85 -0.23", "B 1.87 2.52 -0.53", "B 3.80 -1.11 -0.96", "B -2.35 -3.41 -0.40", "N -0.94 -3.06 -0.44", "N 2.93 0.00 -1.15", "B -0.01 -4.13 -0.18", "N -1.46 -0.71 -0.87", "B -0.44 -1.69 -0.64", "N 0.97 -1.37 -0.64", "B 1.50 0.00 -0.89", "N 1.41 -3.85 -0.24", "B 1.87 -2.52 -0.54", "N -3.33 -2.39 -0.68", "B -2.83 -1.11 -0.91", "N -3.70 0.00 -1.04"], "deepest_minimum": ["V -0.91 -0.02 -3.11", "N -3.32 2.37 -0.70", "B -2.81 1.21 -1.36", "N -1.46 1.25 -1.87", "N 0.91 1.40 -0.90", "B -0.48 1.89 -1.05", "B 0.00 4.15 -0.12", "N -0.94 3.12 -0.42", "B -2.36 3.40 -0.36", "N 1.40 3.86 -0.26", "B 1.85 2.53 -0.64", "B 3.78 -1.11 -0.95", "B -2.36 -3.40 -0.32", "N -0.94 -3.11 -0.38", "N 2.90 0.00 -1.12", "B 0.00 -4.14 -0.06", "N -1.46 -1.26 -1.84", "B -0.48 -1.89 -1.02", "N 0.91 -1.40 -0.87", "B 1.47 0.00 -1.01", "N 1.40 -3.85 -0.20", "B 1.85 -2.53 -0.59", "N -3.32 -2.37 -0.66", "B -2.81 -1.22 -1.35", "N -3.62 -0.01 -1.37"], "top_of_the_path": ["V -0.89 0.00 1.96", "N -3.32 2.38 -0.38", "B -2.83 1.12 -0.07", "N -1.44 0.83 0.09", "N 0.95 1.38 -0.56", "B -0.43 1.75 -0.33", "B 0.00 4.19 -0.32", "N -0.94 3.11 -0.44", "B -2.35 3.44 -0.38", "N 1.41 3.89 -0.37", "B 1.87 2.54 -0.58", "B 3.79 -1.11 -0.89", "B -2.35 -3.44 -0.38", "N -0.94 -3.11 -0.44", "N 2.91 0.00 -0.98", "B 0.00 -4.19 -0.32", "N -1.44 -0.83 0.09", "B -0.43 -1.75 -0.33", "N 0.95 -1.38 -0.56", "B 1.52 0.00 -0.70", "N 1.41 -3.89 -0.36", "B 1.87 -2.54 -0.58", "N -3.32 -2.38 -0.38", "B -2.83 -1.12 -0.07", "N -3.69 0.00 0.00"]}, "run_times": ["relaxation with r²SCAN+rVV10 in our DFT code (2 atoms): 4 s on 8 vCPUs (AMD EPYC).", "starting structures, relaxed by the learned potential PET-MAD-S 1.6 (96 atoms): 104 s on 4 vCPUs (AMD EPYC).", "relaxation with r²SCAN+rVV10 in our DFT code (96 atoms): 42 s on 16 vCPUs (AMD EPYC).", "r²SCAN+rVV10 relaxations in our DFT code, with searches for lower electronic states, 26 runs (96 to 97 atoms): 32 to 2,170 s each on 16 vCPUs (AMD EPYC, AMD EPYC 9755, Intel Xeon).", "a search for resting places and paths, by the learned potential PET-MAD-S 1.6 (97 atoms): 3,388 s on 8 vCPUs (AMD EPYC).", "r²SCAN+rVV10 climbing elastic band in our DFT code, with a search for lower electronic states at its top, 6 runs (97 atoms): 1,263 to 6,593 s each on 16 vCPUs (AMD EPYC, AMD EPYC 9755, Intel Xeon).", "single points in our DFT code, with searches for lower electronic states, by r²SCAN+rVV10, rev-vdW-DF2, RPBE, 6 runs (1 to 97 atoms): 68 to 262 s each on 16 vCPUs (AMD EPYC, AMD EPYC 9755).", "HSE06+rVV10 single point in our DFT code, started from r²SCAN+rVV10's, with searches for lower electronic states, 4 runs (97 atoms): 26 to 36 s each on one H100.", "single points in our DFT code, with searches for lower electronic states, by r²SCAN+rVV10 (96 atoms): 56 s on 16 vCPUs (AMD EPYC 9755).", "HSE06+rVV10 single point in our DFT code, started from r²SCAN+rVV10's, with searches for lower electronic states, 2 runs (1 to 96 atoms): 18 to 37 s each on one H200.", "r²SCAN+rVV10 relaxation of the solid metal in our DFT code (1 atoms): 11 s on 8 vCPUs (AMD EPYC)."]}